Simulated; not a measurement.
{"formula": "CsRb2KV2O7", "space_group": "C2/m", "property": "refractive index and optical absorption", "method": {"name": "r²SCAN by independent particles, moved to HSE06's gap, without excitons, local fields, phonons or spin–orbit coupling", "program": "dft", "known_error": "In our tests on 54 crystals with direct gaps over 1.2 eV, it missed the refractive index measured below the gap by 3% on average, while Abbe numbers were about a quarter too high, and absorption near the edge was often only half the measured."}, "notes": ["The onsets share the error of HSE06's gap. In our tests on 35 oxides of early transition metals to which it gave over 4 eV, HSE06's gap was always wider than the measured one, mostly an edge of absorption, by 1.0 eV on average.", "The remaining notes are on the crystal's structure and ground state.", "In a chromate or an alkali metal's vanadate, the gap in r²SCAN can be too wide, as four were by 15 to 23% in our tests."], "values": {"refractive_index_at_long_wavelengths": 1.76, "electronic_permittivity": 3.1, "refractive_index_at_589_nm": 1.8, "refractive_index_at_589_nm_by_polarisation": {"at 43° from c": 1.73, "along b": 1.82, "at 30° from a": 1.83}, "birefringence_at_long_wavelengths": 0.098, "birefringence_at_589_nm": 0.103, "abbe_number": 30, "onset_of_direct_absorption_at_1_per_μm_eV": 5.14, "onset_above_band_gap_eV": 0.08, "onset_of_direct_absorption_at_10_per_μm_eV": 5.28, "direct_absorption_at_589_nm_per_μm": 0, "efficiency_of_an_ideal_solar_cell_0.5_μm_thick_by_direct_absorption_percent": 0.0}, "structure": {"cell": {"a": 10.515, "b": 6.534, "c": 7.603, "beta": 102.73}, "sites": [["Cs", "2a", 0, 0, 0], ["Rb", "4i", 0.3284, 0, 0.7963], ["K", "2c", 0, 0, 0.5], ["V", "4i", 0.3599, 0, 0.3124], ["O", "2d", 0, 0.5, 0.5], ["O", "4i", 0.218, 0, 0.3803], ["O", "8j", 0.1275, 0.2892, 0.8101]], "relaxed_in": "r²SCAN", "starting_structure": "a calculated one from the Open Quantum Materials Database"}, "ground_state": {"method": "r²SCAN", "program": "dft", "energy_above_hull_meV_per_atom": 26, "magnetic_order": "none"}, "notes_on_the_results": {"notes": ["Every transition is moved up by 1.21 eV, which makes the least direct gap 5.13 eV, as in HSE06. The band gap in HSE06 is 5.06 eV, and without phonons nothing is absorbed between the two.", "The transition across r²SCAN's least direct gap, at Γ, is weak: its Kane energy 2|p|²/m is 0.47 eV, as a mean over polarisations. The first transition at that point whose mean Kane energy is 1 eV or more lies 0.22 eV higher.", "Some polarisation reaches 1 per μm at 5.13 eV, and at 5.28 eV all of them do, a spread of 0.15 eV. The first polarisation lies at 17° from c and the last at 26° from a, 86° apart.", "Up to 12 eV, the mean ε₂, smoothed by 0.1 eV, has 6 peaks, of which the lowest in energy and the most prominent are 4.0 at 5.5 eV, 3.2 at 6.6 eV, 5.2 at 8.3 eV and 4.8 at 9.9 eV."]}, "run_times": {"this_property": ["HSE06 single point with band energies (13 atoms, 3×3×3 k-mesh, bands at 6 k-points): 18 s on 16 vCPUs (Intel Xeon).", "r²SCAN single point with independent-particle optics (13 atoms, 72 k-points, 36-point k-mesh for the optics, 112 bands, k·p interpolation between the k-points): 1.8 min on 4 vCPUs (Intel Xeon).", "r²SCAN single point with independent-particle optics (13 atoms, 72 k-points, 1 k-point for the optics, 37 empty bands): 34 s on 4 vCPUs (Intel Xeon).", "Together these used 14 vCPU-minutes."]}}